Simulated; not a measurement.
{"formula": "K2CrO4", "space_group": "Pnma", "property": "the optical frequencies, with the atoms that move in each", "method": {"name": "lattice dynamics at Γ, starting from the crystal as relaxed in BEEF-vdW", "program": "VASP 6.6.1", "run_in": "BEEF-vdW", "as_run": ["VASP calculated the vibrations at Γ from displacements in BEEF-vdW, for the relaxed crystal."], "in_general": "The harmonic frequencies at the zone centre of the primitive cell are calculated in the ground state's own method and magnetic order, for a metal or an insulator. They leave out the longitudinal shift, anharmonicity and the rest of the zone, so they can't show that a crystal is stable. Against 15 or more crystals' measurements, r²SCAN's and HSE06's highest frequency was typically 2 or 3% off, more if soft. Our DFT code gives the force constants, or VASP the forces on displaced atoms, from which our own scripts take them. The scripts impose the crystal's symmetry and the acoustic sum rule, and find the modes."}, "notes": ["VASP calculated the vibrations at Γ from displacements in BEEF-vdW, for the relaxed crystal."], "caution": "Some of these results are doubtful; see the notes after them.", "structure": {"cell": {"a": 7.824, "b": 6.095, "c": 10.668}, "sites": [["K", "4c", 0.0076, 0.25, 0.1992], ["K", "4c", 0.3332, 0.25, 0.9177], ["Cr", "4c", 0.2719, 0.25, 0.5803], ["O", "4c", 0.1951, 0.25, 0.4347], ["O", "4c", 0.4829, 0.25, 0.5778], ["O", "8d", 0.2016, 0.0277, 0.654]], "relaxed_in": "BEEF-vdW", "starting_structure": "a measured one from the Crystallography Open Database"}, "values": {"lowest_optical_vibration_at_Γ_in_cm⁻¹": 12, "highest_vibration_at_Γ_without_the_longitudinal_shift_in_cm⁻¹": 921}, "notes_on_the_results": {"notes": ["Optical vibrations at Γ in cm⁻¹, each with the element that has the largest share of its kinetic energy: 12 (59% O), 16 (89% O), 27 (63% O), 45 (93% O), 50 (62% O), 52 (65% O), 53 (38% O), 61 (64% O), 68 (56% O), 69 (68% K), 80 (79% O), 82 (87% K), 83 (58% K), 83 (60% K), 84 (45% K), 86 (71% K), 86 (61% K), 93 (48% O), 94 (63% K), 94 (64% K), 99 (66% K), 99 (45% K), 100 (87% O), 101 (59% O), 102 (50% O), 102 (68% K), 108 (46% O), 111 (57% O), 113 (51% K), 114 (52% O), 115 (65% O), 120 (83% K), 121 (70% K), 122 (49% O), 126 (71% K), 127 (63% K), 129 (70% K), 130 (64% K), 134 (68% K), 141 (72% K), 143 (55% K), 144 (70% K), 144 (68% K), 155 (97% K), 158 (91% K), 337 (100% O), 339 (100% O), 342 (99% O), 343 (100% O), 344 (100% O), 348 (100% O), 349 (100% O), 353 (99% O), 382 (77% O), 384 (76% O), 385 (77% O), 387 (78% O), 387 (76% O), 387 (79% O), 387 (79% O), 393 (79% O), 396 (80% O), 397 (78% O), 398 (80% O), 401 (78% O), 854 (81% O), 856 (93% O), 856 (96% O), 858 (96% O), 865 (85% O), 871 (66% O), 872 (66% O), 872 (66% O), 874 (72% O), 874 (66% O), 879 (70% O), 887 (70% O), 901 (66% O), 904 (68% O), 914 (67% O), 921 (69% O). In a polar crystal these are the transverse frequencies.", "The lowest frequency is too near zero to tell whether the crystal would distort, since for such a vibration a real one under 20 cm⁻¹ can't be told from an imaginary one.", "Each element's frequency in cm⁻¹, if one of its atoms moved in every primitive cell, all in step, with the other atoms held, as a root mean square over sites and directions: K 111, Cr 548 and O 494. The root mean square of all the frequencies at Γ, with the three acoustic ones as zero, is 431 cm⁻¹."], "on_the_method": {"caveats": ["The lowest frequency is too near zero to tell whether the crystal would distort, since for such a vibration a real one under 20 cm⁻¹ can't be told from an imaginary one."]}}, "run_times": {"this_calculation": ["VASP, BEEF-vdW forces in one displaced cell for Γ phonons, 26 runs (28 atoms, 36 k-points): 7.4 to 18 min each on 16 vCPUs, summing to 4.9 h."]}}